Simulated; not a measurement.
{"formula": "HoMn6Ge6", "space_group": "P6/mmm", "property": "electric field gradients and quadrupole couplings", "method": {"name": "r²SCAN", "program": "our DFT code", "known_error": "In our tests on 74 crystals, none a known magnet or with a U, 83 quadrupole couplings lay typically 10% from the measured ones, but small ones can be far off, and in four salts with nearly degenerate d orbitals Fe's Mössbauer splittings were mostly 1.6 to 3 times too large."}, "notes": ["The gradients are for atoms at rest. Vzz is the tensor's principal value of largest size. A coupling is the size of eQVzz/h, for the isotope's tabulated quadrupole moment Q (Stone, IAEA, INDC(NDS)-0833, 2021). A site's number counts its element's sites in the structure's order.", "The gradients are those of the magnetic state, whose order, uneven filling of the orbitals or slight distortion can give a site a gradient or an asymmetry that the structure's symmetry forbids. Where it makes a site's atoms differ, the largest is given. An NQR line leaves out the hyperfine field of that order, which would split it.", "In our tests on five metals of lanthanides with 4f in the core, each relaxed in both codes, our DFT code's and VASP's gradients at atoms other than the lanthanide and Pt differed by up to a quarter, and small ones and their asymmetries by more.", "Any hyperfine field from the 4f moments of Ho is left out.", "The remaining notes are on the crystal's structure and ground state.", "Ho is calculated as trivalent, with its 4f electrons held in the core, so their moment and levels are left out. Its PAW file is pslibrary's, regenerated with an added f projector that was set by agreement with VASP.", "r²SCAN can give a metal moments that are too large, or that the real one lacks, and can choose the wrong order."], "caution": "Some of these results are doubtful; see the notes after them.", "structure": {"cell": {"a": 5.173, "c": 8.132}, "sites": [["Ho", "1a", 0, 0, 0], ["Mn", "6i", 0.5, 0, 0.2513], ["Ge", "2c", "1/3", "2/3", 0], ["Ge", "2d", "1/3", "2/3", 0.5], ["Ge", "2e", 0, 0, 0.344]], "relaxed_in": "r²SCAN", "starting_structure": "a calculated one from the Materials Project"}, "values": {"sites": {"Ho": {"Vzz_1e21_V_per_m2": null}, "Mn": {"Vzz_1e21_V_per_m2": -4.27, "asymmetry": 0.72, "Vzz_axis": "at right angles to c", "isotope": "55Mn", "quadrupole_coupling_size_MHz": 34.1, "highest_NQR_line_MHz": 9.44}, "Ge1": {"Vzz_1e21_V_per_m2": -9.37, "asymmetry": 0.0, "isotope": "73Ge", "quadrupole_coupling_size_MHz": 44.4, "highest_NQR_line_MHz": 7.4}, "Ge2": {"Vzz_1e21_V_per_m2": -17.3, "asymmetry": 0.0, "isotope": "73Ge", "quadrupole_coupling_size_MHz": 81.8, "highest_NQR_line_MHz": 13.6}, "Ge3": {"Vzz_1e21_V_per_m2": -4.93, "asymmetry": 0.0, "isotope": "73Ge", "quadrupole_coupling_size_MHz": 23.3, "highest_NQR_line_MHz": 3.89}}}, "ground_state": {"method": "r²SCAN", "program": "our DFT code", "energy_above_hull_meV_per_atom": 23, "magnetic_order_without_4f_moments": "antiferromagnetic"}, "notes_on_the_results": {"notes": ["In 10²¹ V/m², Vzz comes out as −2.44 (asymmetry 0.00) at Ho. That isn't given as a value, since the 4f electrons are frozen as a round shell, which leaves out their own gradient.", "By Löwdin's projections, Mn's d orbitals hold 5.89 electrons, and dxy + dx²−y² − (dxz + dyz)/2 − dz² is −0.07, with z along the axis of Vzz. These counts move charge from anions to cations, so they compare only between sites with like neighbours, and to about 0.03 electron. A positive imbalance makes Vzz more positive, but uneven p orbitals, which aren't counted, often outweigh it.", "At Ge1, Ge2 and Ge3, a coarser mesh of k-points may change the gradient by up to a quarter, or by 0.04 × 10²¹ V/m² where it is small."]}, "run_times": {"this_property": ["Our DFT code, r²SCAN single point with electric field gradients, 2 runs (26 atoms, spin-polarised): 18 s (192 k-points) and 33 s (400 k-points) on 16 vCPUs (AMD EPYC).", "Our DFT code, r²SCAN single point (26 atoms, 300 k-points, spin-polarised): 51 s on 16 vCPUs (AMD EPYC).", "Together these used 27 vCPU-minutes."]}}